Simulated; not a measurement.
{"formula": "Ni21Sn2B6", "space_group": "Fm-3m", "property": "magnetic moments under pressure", "method": {"name": "r²SCAN, from cells of slightly less and more volume with the shape and atoms relaxed, at 0 K", "program": "dft", "known_error": "In our tests of r²SCAN on three strongly magnetic metals, the net moment's fall with pressure was within 12% of the measured one in two of them, but three times too small in YFe₂, and in 29 crystals whose d ln m/d ln V was 1 or more, another meta-GGA found no magnetic order in half, and typically differed by a factor of two in the rest."}, "notes": ["The values leave out spin–orbit coupling.", "The remaining notes are on the crystal's structure and ground state.", "r²SCAN can give a metal moments that are too large, or that the real one lacks, and can choose the wrong order."], "values": {"log_moment_slope_with_log_volume": 2.87, "hydrostatic_bulk_modulus_GPa": 235}, "structure": {"cell": {"a": 10.486}, "sites": [["Ni", "4a", 0, 0, 0], ["Ni", "32f", 0.3853, 0.3853, 0.3853], ["Ni", "48h", 0, 0.1681, 0.1681], ["Sn", "8c", 0.25, 0.25, 0.25], ["B", "24e", 0.2724, 0, 0]], "relaxed_in": "r²SCAN", "starting_structure": "a calculated one from the Materials Project"}, "ground_state": {"method": "r²SCAN", "program": "dft", "energy_above_hull_meV_per_atom": 0, "magnetic_order": "ferromagnetic"}, "notes_on_the_results": {"notes": ["With 2% less and more volume (steps of 0.02 in ln V), and the shape and atoms relaxed, in the same magnetic order, the pressure changes by +4.92 and −4.48 GPa, which is a bulk modulus of 235 GPa.", "The integral of the spin density's size, which is 0.07 μB per atom, changes by −5.54% when squeezed and by +5.94% when stretched, so d ln m/d ln V is 2.87. The net moment changes by −0.075 and +0.080 μB per formula unit."]}, "run_times": {"this_property": ["r²SCAN relaxation in a fixed cell, 3 runs (29 atoms, 7×7×7 k-mesh, spin-polarised): from 35 s (2 steps) to 55 s (4 steps) on 16 vCPUs (AMD EPYC), summing to 2.4 min."]}}